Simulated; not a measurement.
{"formula": "SiC", "crystal": "3C-SiC", "space_group": "F-43m", "property": "how much a point defect lowers the lattice thermal conductivity", "of": {"defect": "B on C's site", "site": "4c (0.25, 0.25, 0.25)", "charge": 0, "unpaired_electrons": 1, "masses_amu": {"B": 10.8, "C": 12.0}, "1e20_per_cm3_as_percent_of_the_atoms": 0.1}, "method": {"programs": "VASP 6.6.1, with our own scripts for the relaxations and force constants", "steps": ["The defect was relaxed in r²SCAN from only 3 starting structures, and the lowest was kept, so a lower structure may have been missed. Its charge and spin were chosen, and we haven't checked that this charge is the stable one at any Fermi level.", "The aim was to relax it in r²SCAN in supercells of 64 and 216 sites, and in HSE06 and PBEsol in 64, and to take its force constants from moving the nearby atoms by ±0.02 Å, for its scattering of phonons. The runs have a cutoff of 420 eV and one k-point, away from Γ, but for r²SCAN's relaxation in the small supercell, which has 4 symmetric ones."], "sites_in_the_supercells": {"small": 64, "large": 216}}, "no_result": "Its force constants in r²SCAN, in the small supercell, leave one distortion unstable, but relaxing along that gained under 1 meV. So either its well is too flat for these force constants to resolve, or the single k-point has softened it, and no harmonic scattering rates can be given.", "structure": {"host": {"cell_in_Å": {"r²SCAN": {"a": 4.354}, "HSE06": {"a": 4.344}, "PBEsol": {"a": 4.358}}, "sites_in_r²SCAN": [["Si", "4a", 0.0, 0.0, 0.0], ["C", "4c", 0.25, 0.25, 0.25]], "starting_structure": "a measured one from the Crystallography Open Database"}}, "run_times": ["r²SCAN relaxation in VASP, 4 runs (64 atoms): 571 to 850 s each on 32 vCPUs (AMD EPYC).", "r²SCAN relaxation in VASP, 2 runs (64 atoms): 57 to 98 s each on 16 vCPUs (AMD EPYC, Intel Xeon).", "r²SCAN force constants in VASP, 4 runs (64 atoms): 299 to 1,963 s each on 16 vCPUs (AMD EPYC).", "the change in the force constants, and the supercell's stability, 2 runs: 2 to 3 s each on 4 vCPUs (AMD EPYC)."]}